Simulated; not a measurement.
{"formula": "Mn15Si26", "space_group": "I-42d", "property": "formation and cohesive energy", "units": {"formation energy": "eV per atom", "cohesive energy": "eV per atom"}, "notes": ["These energies are for 0 K, without zero-point motion, and without spin–orbit coupling unless their method names it.", "The starting structure is a measured one from the Crystallography Open Database, with 82 atoms in the primitive cell.", "Each ground state has the lowest of a few collinear magnetic orders, which needn't be the real crystal's.", "A method without structure_from relaxed the crystal itself. Its time sums all of its runs on this crystal, with any search of magnetic orders. A method with structure_from starts from that ground state, whose runs its time leaves out, and so does one with relaxed_again_from, which then relaxes the crystal by its own method. Runs on elements and free atoms, which many crystals share, are mostly left out too. Machines differ, so like runs' times can differ severalfold. K-points are counted before symmetry."], "calculated": {"the local density approximation": [{"method": "LDA", "program": "our DFT code", "notes": ["Its PAW files were made for PBE, and in tests two programs' LDA formation energies typically differed by 0.01 eV per atom, and by 0.02 in oxides."], "values": {"formation energy": -0.52}, "magnetic_order": "none", "vCPU_hours": 17, "longest_run": "Our DFT code, LDA single point with band energies (82 atoms, 81 k-points, bands at 55 k-points): 7.0 min on 16 vCPUs (Intel Xeon)"}], "GGAs": [{"method": "AM05", "program": "VASP 6.6.1", "values": {"formation energy": -0.602}, "magnetic_order": "none", "notes_on_the_results": {"notes": ["Its formation energy is from fcc Mn (space group Fm-3m, not its usual form) and Si (space group Fd-3m)."]}}, {"method": "BLYP", "program": "our DFT code", "values": {"formation energy": -0.094}, "magnetic_order": "ferromagnetic, undecided", "vCPU_hours": 153, "longest_run": "Our DFT code, BLYP single point (82 atoms, 49 k-points, spin-polarised, light settings): 60 min on 32 vCPUs (Intel Xeon)"}, {"method": "PBE", "program": "VASP 6.6.1", "values": {"formation energy": -0.414}, "magnetic_order": "ferromagnetic, undecided"}, {"method": "PBE", "program": "our DFT code", "values": {"formation energy": -0.416}, "magnetic_order": "ferromagnetic, undecided", "vCPU_hours": 26, "longest_run": "Our DFT code, PBE single point (82 atoms, 49 k-points, spin-polarised, light settings): 10 min on 16 vCPUs (Intel Xeon)"}, {"method": "PBEsol", "program": "our DFT code", "values": {"formation energy": -0.519}, "magnetic_order": "none", "vCPU_hours": 14, "longest_run": "Our DFT code, PBEsol single point with band energies (82 atoms, 49 k-points, bands at 55 k-points): 5.0 min on 16 vCPUs (Intel Xeon)"}, {"method": "PBEsol", "program": "VASP 6.6.1", "values": {"formation energy": -0.518}, "magnetic_order": "none"}, {"method": "revPBE", "program": "our DFT code", "values": {"formation energy": -0.387}, "magnetic_order": "ferromagnetic, undecided", "vCPU_hours": 116, "longest_run": "Our DFT code, revPBE single point (82 atoms, 49 k-points, spin-polarised, light settings): 47 min on 32 vCPUs (Intel Xeon)"}, {"method": "RPBE", "program": "our DFT code", "values": {"formation energy": -0.376}, "magnetic_order": "ferromagnetic, undecided", "vCPU_hours": 125, "longest_run": "Our DFT code, RPBE single point (82 atoms, 49 k-points, spin-polarised, light settings): 64 min on 32 vCPUs (Intel Xeon)"}], "GGAs with dispersion forces": [{"method": "BEEF-vdW", "program": "VASP 6.6.1", "values": {"formation energy": -0.391}, "magnetic_order": "ferromagnetic, undecided"}, {"method": "optB86b-vdW", "program": "VASP 6.6.1", "values": {"formation energy": -0.424}, "magnetic_order": "none, undecided"}, {"method": "optB88-vdW", "program": "VASP 6.6.1", "values": {"formation energy": -0.303}, "magnetic_order": "ferromagnetic, undecided"}, {"method": "PBE+D3", "program": "our DFT code", "values": {"formation energy": -0.563}, "magnetic_order": "none", "vCPU_hours": 16, "longest_run": "Our DFT code, PBE+D3 single point (82 atoms, 49 k-points, spin-polarised, light settings): 4.9 min on 16 vCPUs (Intel Xeon)"}, {"method": "rev-vdW-DF2", "program": "VASP 6.6.1", "values": {"formation energy": -0.423}, "magnetic_order": "none"}, {"method": "revPBE+D3", "program": "our DFT code", "values": {"formation energy": -0.651}, "magnetic_order": "none", "vCPU_hours": 20, "longest_run": "Our DFT code, revPBE+D3 relaxation (82 atoms, 49 k-points, spin-polarised, 6 steps): 9.1 min on 16 vCPUs (Intel Xeon)"}, {"method": "rVV10", "program": "VASP 6.6.1", "values": {"formation energy": -0.301}, "magnetic_order": "ferromagnetic, undecided"}, {"method": "vdW-DF-cx", "program": "VASP 6.6.1", "values": {"formation energy": -0.486}, "magnetic_order": "none", "notes_on_the_results": {"notes": ["Its formation energy is from antiferromagnetic fcc Mn (space group Fm-3m, not its usual form) and Si (space group Fd-3m)."]}}, {"method": "vdW-DF2", "program": "VASP 6.6.1", "values": {"formation energy": -0.022}, "magnetic_order": "ferromagnetic, undecided"}, {"method": "vdW-DF3-opt2", "program": "VASP 6.6.1", "values": {"formation energy": -0.435}, "magnetic_order": "none", "notes_on_the_results": {"notes": ["Its formation energy is from antiferromagnetic fcc Mn (space group Fm-3m, not its usual form) and Si (space group Fd-3m)."]}}], "meta-GGAs": [{"method": "r²SCAN", "program": "our DFT code", "values": {"formation energy": -0.236, "cohesive energy": 4.38}, "magnetic_order": "antiferromagnetic, undecided", "vCPU_hours": 2917, "longest_run": "Our DFT code, r²SCAN relaxation, with its SCF unconverged (82 atoms, 49 k-points, spin-polarised, 7 steps): 13 h on 32 vCPUs (Intel Xeon)", "notes_on_the_results": {"notes": ["Its formation energy is from antiferromagnetic δ-Mn (space group Im-3m, lower in r²SCAN than its usual form) and Si (space group Fd-3m)."]}}, {"method": "r²SCAN+D3", "program": "our DFT code", "values": {"formation energy": -0.312}, "magnetic_order": "ferromagnetic, undecided", "vCPU_hours": 237, "longest_run": "Our DFT code, r²SCAN+D3 single point (82 atoms, 49 k-points, spin-polarised, light settings): 67 min on 32 vCPUs (Intel Xeon)"}, {"method": "r²SCAN+D4", "program": "our DFT code", "values": {"formation energy": -0.29}, "magnetic_order": "ferromagnetic, undecided", "vCPU_hours": 183, "longest_run": "Our DFT code, r²SCAN+D4 single point (82 atoms, 49 k-points, spin-polarised, light settings): 62 min on 32 vCPUs (AMD EPYC)"}, {"method": "r²SCAN+rVV10", "program": "our DFT code", "values": {"formation energy": -0.273, "cohesive energy": 4.59}, "magnetic_order": "ferrimagnetic, undecided", "vCPU_hours": 273, "longest_run": "Our DFT code, r²SCAN+rVV10 single point (82 atoms, 49 k-points, spin-polarised, light settings): 68 min on 16 vCPUs (AMD EPYC)", "notes_on_the_results": {"notes": ["Its formation energy is from antiferromagnetic δ-Mn (space group Im-3m, lower in r²SCAN+rVV10 than its usual form) and Si (space group Fd-3m)."]}}], "hybrid functionals": [{"method": "B3LYP", "program": "our DFT code", "values": {"formation energy": 0.23}, "magnetic_order": "antiferromagnetic, undecided", "vCPU_hours": 6599, "longest_run": "Our DFT code, r²SCAN relaxation, with its SCF unconverged (82 atoms, 49 k-points, spin-polarised, 7 steps): 13 h on 32 vCPUs (Intel Xeon)"}, {"method": "HSEsol", "program": "our DFT code", "values": {"formation energy": -0.036}, "magnetic_order": "antiferromagnetic, undecided", "vCPU_hours": 7199, "longest_run": "Our DFT code, r²SCAN relaxation, with its SCF unconverged (82 atoms, 49 k-points, spin-polarised, 7 steps): 13 h on 32 vCPUs (Intel Xeon)"}, {"method": "PBE0", "program": "our DFT code", "values": {"formation energy": 0.084}, "magnetic_order": "antiferromagnetic, undecided", "vCPU_hours": 6820, "longest_run": "Our DFT code, r²SCAN relaxation, with its SCF unconverged (82 atoms, 49 k-points, spin-polarised, 7 steps): 13 h on 32 vCPUs (Intel Xeon)"}, {"method": "r²SCANh", "program": "our DFT code", "values": {"formation energy": -0.02}, "magnetic_order": "antiferromagnetic, undecided", "vCPU_hours": 6587, "longest_run": "Our DFT code, r²SCAN relaxation, with its SCF unconverged (82 atoms, 49 k-points, spin-polarised, 7 steps): 13 h on 32 vCPUs (Intel Xeon)"}]}, "without_a_value": [{"methods": ["HSE06 in our DFT code", "r²SCAN0 in our DFT code", "LAK in VASP", "r²SCAN in VASP", "r²SCAN in ABINIT", "SCAN in VASP", "revTPSS in VASP", "MS2 in VASP", "OFR2 in VASP"], "why": "It gave no result. It was stopped before it finished."}, {"methods": ["PBE+U in our DFT code"], "why": "Our set-up doesn't run it: PBE+U's Hubbard U and elements' energies were fitted to oxides, and don't hold in an alloy."}, {"methods": ["r²SCAN-L in VASP"], "why": "Our set-up doesn't run it."}], "notes_on_the_results": {"notes_on_several_methods": [{"methods": ["BLYP", "PBE", "PBEsol", "revPBE", "RPBE", "BEEF-vdW"], "note": "Its formation energy is from α-Mn (space group I-43m, taken as ferrimagnetic, unlike the real metal) and Si (space group Fd-3m)."}, {"methods": ["optB86b-vdW", "optB88-vdW", "PBE+D3", "rev-vdW-DF2", "revPBE+D3", "rVV10", "vdW-DF2"], "note": "Its formation energy is from antiferromagnetic γ-Mn (space group I4/mmm, not its usual form) and Si (space group Fd-3m)."}, {"methods": ["r²SCAN", "B3LYP", "HSEsol", "PBE0", "r²SCANh"], "note": "Its relaxed structure has space group Fddd."}, {"methods": ["r²SCAN+D3", "r²SCAN+D4", "B3LYP", "HSEsol", "PBE0", "r²SCANh"], "note": "Its formation energy is from antiferromagnetic δ-Mn (space group Im-3m, not its usual form) and Si (space group Fd-3m)."}]}}